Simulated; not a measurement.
{"formula": "La6Pt2Se3S", "space_group": "C2/m", "property": "plasma frequency and Fermi velocity", "method": {"name": "r²SCAN+rVV10", "program": "The DFT code and BoltzTraP2 26.3.1", "known_error": "In our tests on 28 metals, its plasma frequencies missed the measured ones by 13% in the median and were mostly too high, most of all in the magnets Fe and FeSn, at 1.7 and 2.6 times the measured."}, "notes": ["BoltzTraP2 interpolated the bands from 3554 irreducible k-points. The sums over the Fermi surface are at 300 K, without spin–orbit coupling. The plasma frequency is Drude's, unscreened. All electrons are taken to have one mean free path λ, which isn't calculated. Correlations that make electrons heavier are left out."], "values": {"plasma_frequency_eV": 1.86, "rms_fermi_velocity_1e5_m_per_s": 2.28, "resistivity_times_mean_free_path_1e-16_ohm_m2": 36.4, "lowest_plasma_frequency_eV": 1.48, "highest_plasma_frequency_eV": 2.23, "resistivity_times_mean_free_path_along_best_axis_1e-16_ohm_m2": 27.7, "resistivity_times_mean_free_path_along_worst_axis_1e-16_ohm_m2": 50.2}, "structure": {"cell": {"a": 19.1, "b": 4.178, "c": 8.671, "beta": 105.17}, "sites": [["La", "4i", 0.1662, 0, 0.6011], ["La", "4i", 0.1682, 0, 0.0717], ["La", "4i", 0.4986, 0, 0.2571], ["Pt", "4i", 0.3346, 0, 0.1665], ["Se", "2a", 0, 0, 0], ["Se", "4i", 0.3366, 0, 0.6622], ["S", "2c", 0, 0, 0.5]], "relaxed_in": "r²SCAN+rVV10", "starting_structure": "a calculated one from the Alexandria database"}, "ground_state": {"method": "r²SCAN+rVV10", "program": "dft", "energy_above_hull_meV_per_atom": 48, "magnetic_order": "none"}, "notes_on_the_results": {"notes": ["The plasma frequency is 2.23 eV along b, 1.80 at 4° from the normal to the ab plane and 1.48 at 4° from a, with a root mean square of 1.86. On their own k-mesh, these sums have 0.71 states per eV and atom at the Fermi level.", "The resistivity times λ is 27.7 × 10⁻¹⁶ Ω m² along b, 37.8 at 14° from the normal to the ab plane and 50.2 at 14° from a, with a harmonic mean of 36.4."]}, "run_times": {"this_property": ["r²SCAN+rVV10 single point with band energies, 12 runs (12 atoms, 160 k-points): from 18 s (bands at 69 k-points) to 77 s (bands at 1,184 k-points) on 16 vCPUs (AMD EPYC), summing to 9.2 min.", "BoltzTraP2, band interpolation and Boltzmann transport, 4 runs (12 atoms, 7 bands): from 3 s (69 irreducible k-points) to 7 s (1,352 irreducible k-points) on 4 vCPUs (AMD EPYC), summing to 16 s.", "BoltzTraP2, band interpolation and Boltzmann transport (12 atoms, 7 bands, 3,554 irreducible k-points): 39 s on 32 vCPUs (AMD EPYC).", "Together these used 2.8 vCPU-hours."]}}